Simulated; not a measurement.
{"formula": "BaAg2SiSeS3", "space_group": "P1", "property": "lattice thermal conductivity", "of": {"temperature_K": 600}, "method": {"name": "the phonons' Boltzmann equation with three-phonon, four-phonon and isotope scattering, and wave-like tunnelling between branches, on forces from r²SCAN", "program": "The DFT code, phono3py 4.13 and FourPhonon 1.3, with our own scripts for the force constants", "known_error": "In our tests near 300 K, some in PBEsol, crystals that were too anharmonic for this method or had imaginary modes came out at 0.3 to 4 times the measured value."}, "notes": ["Se and S are ordered here on sites with like surroundings, over which a real sample may mix them at random. The conductivity is the ordered model's. Scattering by disorder is left out, so the disordered alloy's may be several times lower, above all where it mixes unlike masses.", "An element's sites are numbered in the order in which the structure lists them.", "Wavevectors q are in the reciprocal axes of the conventional cell.", "The remaining notes are on the crystal's structure and ground state.", "r²SCAN puts Cu's and Ag's filled d levels too high, so such a compound's gap is typically 0.6 to 1.1 eV too narrow, and can close."], "caution": "Some of these results are doubtful; see the notes after them.", "values": {"conductivity_W_per_m_K": null}, "structure": {"cell": {"a": 6.281, "b": 6.321, "c": 6.324, "alpha": 112.42, "beta": 115.09, "gamma": 100.22}, "sites": [["Ag", "1a", 0, 0, 0], ["Ag", "1a", 0.4065, 0.3794, 0.0031], ["Ba", "1a", 0.1975, 0.6912, 0.4895], ["Si", "1a", 0.7175, 0.2086, 0.5144], ["Se", "1a", 0.3735, 0.8588, 0.1276], ["S", "1a", 0.0491, 0.1761, 0.514], ["S", "1a", 0.6756, 0.5319, 0.5027], ["S", "1a", 0.7337, 0.2253, 0.8648]], "relaxed_in": "r²SCAN", "starting_structure": "a calculated one from the Open Quantum Materials Database"}, "ground_state": {"method": "r²SCAN", "program": "dft", "energy_above_hull_meV_per_atom": 6, "magnetic_order": "none"}, "notes_on_the_results": {"notes": ["The conductivity isn't settled, since at 600 K the calculated widths of its phonons are on average 24.9% of their frequencies, counting none as over 100%, and we trust this perturbation theory only up to 8%. Without four-phonon scattering, whose calculated rates are unsure once they are so high, the mean width would be 9.2%. The fitted force constants give no imaginary phonon.", "The solution itself came to 0.33 W/(m K), as a mean over directions. That and the figures below may be far off, and count as no values. In our tests, crystals that were too anharmonic mostly came out at 0.4 to 0.9 times their measured conductivities, but CuI at 4 times. The force constants were fitted to the forces in 296 randomly displaced supercells, with Born charges found by perturbation theory with r²SCAN.", "By direction, the solution came to 0.33 W/(m K) along a, 0.32 along b and 0.34 along c, and its principal values are 0.25, 0.29 and 0.45. The lowest lies 5° from the normal to a and c.", "The heat capacity is 1.68 MJ/(m³ K). In displacements as large as classical thermal motion's, the cubic forces are 29% of the harmonic ones. The strongest bonds set that figure, which says little of a loosely held atom. Over all the modes, most of which carry little heat, the phonons' widths are on average 24.9% of their frequencies, and would be 9.2% without four-phonon scattering. Four-phonon collisions make 40% of the scattering of those that carry the heat.", "Half of the heat is carried by phonons below 37 cm⁻¹, and nine tenths below 190, in a spectrum that reaches 532 and whose widest gap runs from 347 to 444. Half is carried by free paths of over 1.0 nm, in modes that hold 1.1% of the heat capacity. Half is carried by phonons that are faster than 1.6 km/s, and half by those that live longer than 0.65 ps. These medians follow whichever modes still carry the heat, so more scattering can raise them.", "By frequency, in steps of 50 cm⁻¹ from zero, the shares of the heat are 52, 25, 8, 6, 1, 1, 0, 0, 0 and 2%, with 4% above 500. By branch, counted from the lowest at each wavevector, the first 6 carry 16, 27, 8, 1, 3 and 4%, and the other 18 together 41%.", "These are the 8 modes with the largest shares of the heat on this mesh of 1,331 wavevectors, each with its number of equivalent wavevectors, its frequency, speed and lifetime, and their joint share: branch 1 at q = (0, 1/11, −1/11), ×2, 11 cm⁻¹, 1.9 km/s, 16 ps, 2.6%; branch 2 at q = (0, 0, 1/11), ×2, 12 cm⁻¹, 2.0 km/s, 14 ps, 2.5%; branch 2 at q = (1/11, 1/11, −1/11), ×2, 15 cm⁻¹, 2.0 km/s, 12 ps, 2.1%; branch 2 at q = (1/11, 0, −1/11), ×2, 12 cm⁻¹, 2.1 km/s, 10.0 ps, 2.0%; branch 2 at q = (0, 1/11, 0), ×2, 12 cm⁻¹, 2.1 km/s, 9.7 ps, 2.0%; branch 2 at q = (1/11, 0, 0), ×2, 13 cm⁻¹, 2.1 km/s, 9.5 ps, 2.0%; branch 2 at q = (1/11, −1/11, 0), ×2, 13 cm⁻¹, 2.0 km/s, 11 ps, 1.9%; branch 1 at q = (1/11, 0, 0), ×2, 12 cm⁻¹, 1.9 km/s, 9.0 ps, 1.6%. The modes nearest Γ also stand for the longer waves that the mesh misses, so their shares, and those of the lowest frequencies, depend on the mesh. The four-phonon rates are sampled at random, so the lifetime and share of a mode that is scattered mostly that way can be far off.", "It would be 43% higher without four-phonon scattering, the same with one isotope of each element, and the same by relaxation times, which treat every collision as resisting the flow. Tunnelling between modes gives 62% of it, or 0.21 W/(m K), which is left out of the shares of the heat above. Our own correction for the longest sound waves, which phono3py's mesh samples poorly, gives 5% of the conductivity. In grains of 100 nm, whose walls scatter every phonon, it is 0.32 W/(m K), or 97% as much. That includes 0.21 W/(m K) of tunnelling, which was calculated again with the walls' scattering added to the modes' widths. Of the heat in those grains, tunnelling aside, half is carried below 54 cm⁻¹ and nine tenths below 194, and the lowest three branches carry 47%. With tunnelling, the conductivity within such a grain is 0.32 W/(m K) along a, 0.31 along b and 0.34 along c. Tunnelling isn't calculated again for the mean values without four-phonon scattering and with one isotope of each element, but is held at 0.21 W/(m K).", "By the fitted force constants, the lowest optical mode at Γ is 40 cm⁻¹, with 99% of its kinetic energy on Ag (50% on Ag2 and 48% on Ag1); and the lowest mode of the waves that double the cell, at q = (1/2, 1/2, 1/2), is 32 cm⁻¹, with 98% of its kinetic energy on Ag (64% on Ag1 and 34% on Ag2). Under 40 cm⁻¹ the fit can be off by tens of cm⁻¹, and can hide a weak instability. A mode can be low because its atoms are heavy, so these shares needn't show which atom is held most loosely.", "At 600 K its phonons are strongly damped. Heat then also shifts their frequencies, which is left out, and can change the value by a third or more.", "A separate calculation of its harmonic spectrum, by frozen waves, found no imaginary mode at its own wavevectors."]}, "run_times": {"this_property": ["Drawing of randomly displaced supercells: 1 s on 4 vCPUs (AMD EPYC).", "r²SCAN single point, 138 runs: from 5 s (32 atoms, 12 k-points) to 16 s (40 atoms, 12 k-points) on 16 vCPUs (AMD EPYC), summing to 23 min.", "r²SCAN single point, 162 runs: from 12 s (24 atoms, 9 k-points) to 30 s (40 atoms, 6 k-points) on 4 vCPUs (AMD EPYC), summing to 51 min.", "r²SCAN DFPT permittivity and Born charges with their ground state (8 atoms, 96 k-points, further k-points of its own for the field's response): 39 s on 16 vCPUs (AMD EPYC).", "phono3py and FourPhonon, phonon Boltzmann transport with three-phonon scattering and randomly sampled four-phonon processes, after a fit of force constants to given forces (8 atoms, 1,331 three-phonon q-points): 13 min on 16 vCPUs (AMD EPYC).", "Together these used 13 vCPU-hours."]}}